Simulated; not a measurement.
{"formula": "Mn3FeIr4", "space_group": "Pmmm", "property": "electric field gradients and quadrupole couplings", "method": {"name": "r²SCAN", "program": "dft", "known_error": "These runs use the DFT code's usual PAW data, as the ground state did."}, "notes": ["The gradients are for atoms at rest. Vzz is the tensor's principal value of largest size. A coupling is the size of eQVzz/h, for the isotope's tabulated quadrupole moment Q (Stone, IAEA, INDC(NDS)-0833, 2021). A site's number counts its element's sites in the structure's order.", "Spin–orbit coupling is left out, which can move the gradients at and beside Ir. In our tests it moved some heavy elements' by next to nothing, and Bi's in Bi₂Se₃ by over half.", "The gradients are those of the magnetic state, whose order, uneven filling of the orbitals or slight distortion can give a site a gradient or an asymmetry that the structure's symmetry forbids. Where it makes a site's atoms differ, the largest is given. An NQR line leaves out the hyperfine field of that order, which would split it.", "The remaining notes are on the crystal's structure and ground state.", "r²SCAN puts the magnetic metals Cr, Fe and Co too low in energy beside many of their compounds, so one that has been made can seem unstable, most of all where that element is among its competing phases.", "r²SCAN can give a metal moments that are too large, or that the real one lacks, and can choose the wrong order.", "r²SCAN's large moments on Mn made several metals' volumes over 5% too large in our tests."], "caution": "Some of these results are doubtful; see the notes after them.", "values": {"sites": {"Mn1": {"Vzz_1e21_V_per_m2": -1.29, "asymmetry": 0.2, "isotope": "55Mn", "quadrupole_coupling_size_MHz": 10.3, "highest_NQR_line_MHz": 3.07}, "Mn2": {"Vzz_1e21_V_per_m2": -1.18, "asymmetry": 0.01, "isotope": "55Mn", "quadrupole_coupling_size_MHz": 9.39, "highest_NQR_line_MHz": 2.82}, "Fe": {"Vzz_1e21_V_per_m2": -3.13, "asymmetry": 0.72}, "Ir1": {"Vzz_1e21_V_per_m2": 12.8, "asymmetry": 0.17, "Vzz_axis": "along a", "isotope": "191Ir", "quadrupole_coupling_size_MHz": 253, "highest_NQR_line_MHz": 127}, "Ir2": {"Vzz_1e21_V_per_m2": 13.3, "asymmetry": 0.46, "Vzz_axis": "along a", "isotope": "191Ir", "quadrupole_coupling_size_MHz": 262, "highest_NQR_line_MHz": 135}, "Ir3": {"Vzz_1e21_V_per_m2": 13.8, "asymmetry": 0.27, "Vzz_axis": "along a", "isotope": "191Ir", "quadrupole_coupling_size_MHz": 272, "highest_NQR_line_MHz": 137}}}, "structure": {"cell": {"a": 3.571, "b": 3.89, "c": 7.781}, "sites": [["Mn", "1a", 0, 0, 0], ["Mn", "2r", 0, 0.5, 0.2502], ["Fe", "1c", 0, 0, 0.5], ["Ir", "1f", 0.5, 0.5, 0], ["Ir", "1h", 0.5, 0.5, 0.5], ["Ir", "2s", 0.5, 0, 0.2525]], "relaxed_in": "r²SCAN", "starting_structure": "a calculated one from the Alexandria database"}, "ground_state": {"method": "r²SCAN", "program": "dft", "energy_above_hull_meV_per_atom": 30, "magnetic_order": "ferrimagnetic"}, "notes_on_the_results": {"notes": ["By Löwdin's projections in the DFT code, Ir1's d orbitals hold 8.06 electrons, and dxy + dx²−y² − (dxz + dyz)/2 − dz² is −0.09, with z along the axis of Vzz; Ir2's d orbitals hold 8.07 electrons, and dxy + dx²−y² − (dxz + dyz)/2 − dz² is −0.11, with z along the axis of Vzz; Ir3's d orbitals hold 8.07 electrons, and dxy + dx²−y² − (dxz + dyz)/2 − dz² is −0.10, with z along the axis of Vzz. These counts move charge from anions to cations, so they compare only between sites with like neighbours, and to about 0.03 electron. A positive imbalance makes Vzz more positive, but uneven p orbitals, which aren't counted, often outweigh it.", "The gradient at Ir1, Ir2 and Ir3 is less sure than the known error says.", "At Mn1, Mn2 and Fe, a coarser mesh of k-points may change the gradient by up to a quarter, or by 0.04 × 10²¹ V/m² where it is small."]}, "run_times": {"this_property": ["r²SCAN single point with electric field gradients (8 atoms, 3,762 k-points, spin-polarised): 2.0 min on 16 vCPUs (Intel Xeon).", "r²SCAN single point with electric field gradients on a coarser k-mesh as a check (8 atoms, 1,716 k-points, spin-polarised): 39 s on 16 vCPUs (Intel Xeon).", "r²SCAN single point (8 atoms, 800 k-points, spin-polarised): 30 s on 16 vCPUs (AMD EPYC).", "Together these used 50 vCPU-minutes."]}}